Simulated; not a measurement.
{"formula": "RhZr3S6", "space_group": "R-3", "property": "magnetic moments under pressure", "method": {"name": "r²SCAN, from cells of slightly less and more volume with the shape and atoms relaxed, at 0 K", "program": "dft", "known_error": "In our tests of r²SCAN on three strongly magnetic metals, the net moment's fall with pressure was within 12% of the measured one in two of them, but three times too small in YFe₂, and in 29 crystals whose d ln m/d ln V was 1 or more, another meta-GGA found no magnetic order in half, and typically differed by a factor of two in the rest."}, "notes": ["The remaining notes are on the crystal's structure and ground state.", "r²SCAN can give a metal moments that are too large, or that the real one lacks, and can choose the wrong order."], "caution": "The crystal's structure or ground state is in some doubt; see the notes after the results.", "values": {"log_moment_slope_with_log_volume": 5.08, "hydrostatic_bulk_modulus_GPa": 73.7}, "structure": {"cell": {"a": 6.255, "c": 17.584}, "sites": [["Rh", "3a", 0, 0, 0], ["Zr", "3b", 0, 0, 0.5], ["Zr", "6c", 0, 0, 0.1737], ["S", "18f", 0.0053, 0.3269, 0.0805]], "relaxed_in": "r²SCAN", "starting_structure": "a calculated one from the Alexandria database"}, "ground_state": {"method": "r²SCAN", "program": "dft", "energy_above_hull_meV_per_atom": 40, "magnetic_order": "antiferromagnetic"}, "notes_on_the_results": {"notes": ["With 2% less and more volume (steps of 0.02 in ln V), and the shape and atoms relaxed, in the same magnetic order, the pressure changes by +1.56 and −1.39 GPa, which is a bulk modulus of 73.7 GPa. Each 1% of volume changes a by 0.31% and c by 0.37%.", "The integral of the spin density's size, which is 0.10 μB per atom, changes by −10.23% when squeezed and by +10.10% when stretched, so d ln m/d ln V is 5.08.", "The remaining notes are on the crystal's structure and ground state.", "The ground state leaves out spin–orbit coupling, which is strong on Rh, and can change or remove the moments, and with them the order and any gap."]}, "run_times": {"this_property": ["r²SCAN relaxation in a fixed cell, 5 runs (20 atoms, 256 k-points, spin-polarised): from 22 s (1 step) to 80 s (4 steps) on 16 vCPUs, summing to 4.5 min."]}}